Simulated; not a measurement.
{"formula": "C11H12N4S2", "space_group": "P-1", "property": "band gap", "method": {"name": "HSE06, without phonons or spin–orbit coupling, but for the values that name the coupling", "program": "dft", "known_error": ""}, "notes": ["HSE06's band edges were sought on its k-mesh, at points where the ground state's bands lie at or near their edges, and where its own levels pointed to a narrower gap. So a place that symmetry doesn't fix is usually taken from those bands, and is only rough.", "Coordinates of k are in the reciprocal axes of the conventional cell."], "values": {"band_gap_eV": 2.81, "gap_type": "indirect", "valence_top_at": "Γ", "conduction_bottom_at": "near k = (0.53, 0.23, 0.07)", "least_direct_gap_eV": 2.91, "least_direct_gap_at": "near k = (0.3, 0, 0.11)", "band_gap_with_spin_orbit_eV": 2.81}, "structure": {"cell": {"a": 7.522, "b": 9.583, "c": 9.315, "alpha": 75.97, "beta": 71.97, "gamma": 68.54}, "sites": [["C", "2i", 0.0391, 0.0837, 0.2355], ["C", "2i", 0.0754, 0.6886, 0.5642], ["C", "2i", 0.0594, 0.8323, 0.1844], ["C", "2i", 0.1233, 0.9597, 0.1476], ["C", "2i", 0.1427, 0.7194, 0.0928], ["C", "2i", 0.2754, 0.9694, 0.0163], ["C", "2i", 0.2669, 0.4686, 0.9028], ["C", "2i", 0.294, 0.7306, 0.9612], ["C", "2i", 0.3364, 0.7698, 0.4559], ["C", "2i", 0.3611, 0.8566, 0.9252], ["C", "2i", 0.4629, 0.8662, 0.4187], ["H", "2i", 0.0575, 0.1768, 0.714], ["H", "2i", 0.0888, 0.1824, 0.1871], ["H", "2i", 0.0917, 0.6215, 0.125], ["H", "2i", 0.1152, 0.5264, 0.8937], ["H", "2i", 0.201, 0.511, 0.4325], ["H", "2i", 0.2722, 0.4151, 0.0197], ["H", "2i", 0.3251, 0.0681, 0.9862], ["H", "2i", 0.339, 0.384, 0.8258], ["H", "2i", 0.3762, 0.9853, 0.3974], ["H", "2i", 0.4186, 0.166, 0.6817], ["H", "2i", 0.4786, 0.8654, 0.8239], ["H", "2i", 0.5283, 0.8521, 0.5131], ["N", "2i", 0.0874, 0.9223, 0.6349], ["N", "2i", 0.1567, 0.798, 0.5611], ["N", "2i", 0.2159, 0.5999, 0.4659], ["N", "2i", 0.3751, 0.6485, 0.3973], ["S", "2i", 0.148, 0.3297, 0.3433], ["S", "2i", 0.4074, 0.598, 0.8345]], "relaxed_in": "r²SCAN+rVV10", "starting_structure": "a measured one from the Crystallography Open Database"}, "ground_state": {"method": "r²SCAN+rVV10", "program": "dft", "energy_above_hull_meV_per_atom": 237, "band_gap_eV": 2.11, "magnetic_order": "none"}, "notes_on_the_results": {"notes": ["Spin–orbit coupling doesn't change the gap in r²SCAN on this structure, and so is taken not to change HSE06's.", "The remaining notes are on the crystal's structure and ground state.", "Its volume ends 6% smaller than in the measured structure from which it began. The calculation leaves out thermal and zero-point expansion."]}, "run_times": {"this_property": ["HSE06 single point with band energies (58 atoms, 18 k-points, bands at 8 k-points): 52 s on 32 vCPUs (Intel Xeon).", "r²SCAN single point, 2 runs (58 atoms): 8 s (18 k-points) and 20 s (80 k-points) on 16 vCPUs (AMD EPYC).", "r²SCAN single point with band energies, 3 runs (58 atoms, 18 k-points): from 10 s (bands at 15 k-points) to 26 s (bands at 93 k-points) on 16 vCPUs (AMD EPYC), summing to 52 s.", "r²SCAN+SOC single point with band energies (58 atoms, 18 k-points, with a search for the band edges over many further k-points): 25 s on 16 vCPUs (AMD EPYC).", "Together these used 56 vCPU-minutes.", "Of these, the runs added for a study of the band edges with spin–orbit coupling (methods run: r²SCAN, r²SCAN+SOC) used 28 vCPU-minutes.", "A calculation may also rest on runs that weren't added for it."]}}